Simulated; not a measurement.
{"material": "amorphous SiO₂/largely crystalline HfO₂ with an oxide layer of 75% Na and 25% Dy", "family": "dipole layers between amorphous silica and largely crystalline hafnia", "design": {"dopant": "Na", "codopant": "Dy", "share": 25}, "added_cations_1e14_per_cm2": {"Dy": 1.81, "Na": 5.44}, "method": "Learned potentials made this structure. NEP89 quenched the two films, and PET-MAD relaxed them, and then, with every mass set to 25 u, melted the middle of the stack at 5000 K, held it at 3200 K for 4.5 ps, cooled it to 1400 K in 9 ps and then to 100 K, and relaxed it. r²SCAN in our DFT code at 500 eV (PAW, Γ point, dipole correction) then relaxed it for up to 12 steps, towards 0.12 eV/Å. Atoms tagged 0 stayed where the potentials put them, and those tagged 2 moved as one body. The undoped stacks' and crystalline oxides' values were calculated beforehand in our DFT code, with the same PAW files. A threshold shift is the vacuum step of a blank, which is the same stack with a layer of HfO₂, less this stack's. The learned potential is poor for open 4f shells, so it melted Y in place of Dy, and only the DFT relaxation tells the two apart. There Dy is trivalent, with its 4f electrons held in the core, so their levels are left out of the gap.", "check_against_measurements": "This method missed its check: for six elements, differences between mean shifts were 0.32 V off, where 0.25 was allowed and predicting no change gives 0.44. That supports a large change's direction, and not its size. The other quantities are unchecked. Measured with Dy alone, in other stacks: about −0.25 V from a 1 nm cap, of which an unknown share reached the interface (Van Elshocht et al., Journal of Vacuum Science and Technology B 27, 209, 2009). No measured shift was compared for Na.", "limits": "There is no silicon channel, gate metal or fixed charge, and the layer was put at the interface by hand. The potentials have no explicit long-range electrostatics. PET-MAD's energies favour large dipoles more than r²SCAN's do, so it probably exaggerates differences between layers. The slab's free faces can set its gap. The melt's height is fixed by an assumed volume for each oxide, which the added thickness mostly repeats.", "note": "This is one small glass. Its step scatters from glass to glass by 0.6 to 1.2 V, depending on the layer, so only the mean of many is a prediction. A state's shares are as our DFT code divides it among the atoms, and another division would give other shares.", "caution": "Some of these results are doubtful; see the notes after them.", "zero_of_the_shifts": "The blank only adds HfO₂ to HfO₂, which should shift nothing, yet its vacuum step lies 0.26 ± 0.05 V from that of the stack with no layer, for an unknown cause. So the zero of these shifts is unsure by about that much, and those from the blank were mostly more negative than the measured ones.", "threshold_shift_of_all_cells_V": {"mean": -1.34, "standard_error": 0.082, "cells": 127, "mean_from_the_stack_with_no_layer": -1.087}, "r2SCAN": {"vacuum_step_hafnia_less_silica_eV": 1.003, "slab_gap_eV": 3.259, "highest_filled_state_shares": {"O": 0.95, "Si": 0.0, "Hf": 0.05, "Na": 0.0, "Dy": 0.0}, "lowest_empty_state_shares": {"O": 0.7, "Si": 0.25, "Hf": 0.0, "Na": 0.04, "Dy": 0.0}, "threshold_shift_V": -2.927, "largest_force_left_eV_per_angstrom": 0.094, "dopants": {"Dy": {"effective_coordination_number": 4.94, "oxygen_bond_angstrom": 2.26, "share_of_its_oxygens_on_Si": 0.09, "share_of_its_oxygens_on_Hf": 0.91}, "Na": {"effective_coordination_number": 4.53, "oxygen_bond_angstrom": 2.419, "share_of_its_oxygens_on_Si": 0.48, "share_of_its_oxygens_on_Hf": 0.59}}, "Si_O_Si_bridges": 45, "oxygens_on_one_Si": 6, "O_O_bonds": 0}, "structure_from_the_learned_potentials": {"cell_angstrom": [10.5, 10.5, 28.0], "elements": "O O O O O Si O Si O O O O Si O Si O Si O Si O O O O Si O Si Si Si O Si O O O Si O Si Si O Si Si O O Si O O Si O Si O O O O O O O Si Si O O O O Si O O O O O O Si O O Si O O O O Hf O Hf Hf Hf Hf O O O O O O O Hf O O O O O O Hf O Hf Hf O O O O O O Hf O O O O Hf O Hf O O O Hf O Hf O O O O Hf O O O O O Hf Hf Hf O O Hf Hf O O Hf O Hf Hf Hf Na Na Dy O O Dy O Na O Na O Na Na O", "tags": "11101000101010011001111111101001000111111101001000110011101000000100001011211122222121222121112122121111212211212121222222112212221211111211211211111111111111", "positions_angstrom": [[4.582, 1.755, 10.079], [3.791, 8.809, 11.802], [5.75, 5.007, 10.72], [7.817, 4.798, 7.792], [8.762, 3.27, 11.258], [1.522, 1.25, 6.041], [5.402, 3.393, 7.535], [4.64, 0.647, 6.172], [6.392, 9.472, 12.563], [2.52, 8.545, 5.221], [3.615, 4.642, 9.494], [1.077, 5.396, 6.522], [4.549, 0.367, 9.251], [9.558, 6.74, 7.753], [8.636, 4.002, 6.636], [9.2, 1.428, 9.26], [2.675, 7.642, 11.377], [3.071, 0.876, 5.927], [10.462, 2.067, 8.394], [1.364, 7.933, 12.175], [2.48, 7.687, 9.695], [7.453, 6.691, 9.404], [4.735, 1.172, 12.724], [9.102, 4.836, 11.467], [10.387, 1.194, 11.518], [0.544, 4.19, 13.554], [5.373, 8.999, 11.435], [1.106, 8.886, 5.938], [7.874, 5.832, 11.818], [4.436, 5.568, 5.54], [0.708, 10.421, 5.478], [0.837, 2.782, 9.641], [4.964, 9.688, 5.538], [10.241, 6.297, 6.334], [1.336, 2.779, 5.435], [7.485, 0.101, 12.999], [4.168, 4.884, 11.008], [7.734, 0.921, 11.58], [4.005, 1.969, 11.597], [8.954, 1.679, 10.89], [3.357, 6.14, 11.601], [9.602, 5.276, 9.925], [2.011, 4.146, 6.068], [10.166, 3.226, 14.534], [1.316, 8.785, 7.565], [4.153, 4.334, 8.02], [2.466, 1.394, 11.397], [5.995, 3.208, 6.01], [0.04, 7.7, 5.556], [4.352, 5.691, 7.16], [10.064, 5.222, 12.693], [8.9, 10.107, 13.592], [7.597, 3.036, 5.905], [9.241, 5.176, 5.666], [3.052, 10.201, 9.133], [1.104, 2.213, 11.175], [6.723, 6.284, 10.788], [9.753, 3.099, 7.377], [5.819, 7.483, 11.207], [5.626, 4.54, 5.146], [3.855, 8.33, 7.46], [4.02, 8.399, 5.83], [4.667, 7.1, 5.094], [5.421, 1.825, 5.406], [1.115, 1.322, 7.586], [5.495, 9.815, 10.037], [2.792, 3.655, 7.421], [5.012, 0.698, 7.756], [2.661, 8.774, 8.482], [3.067, 4.83, 5.026], [3.924, 3.571, 11.884], [8.626, 5.834, 8.721], [1.131, 3.39, 12.236], [4.786, 1.446, 16.954], [2.271, 2.024, 22.973], [5.024, 6.666, 15.408], [4.036, 6.308, 18.428], [7.38, 6.881, 17.741], [7.52, 8.422, 22.546], [2.269, 5.835, 21.451], [0.52, 8.423, 22.549], [0.52, 3.171, 22.548], [7.52, 6.948, 21.158], [0.085, 8.233, 18.296], [0.519, 9.673, 20.964], [7.857, 1.747, 16.632], [0.521, 1.7, 21.158], [5.771, 7.277, 22.972], [0.521, 4.423, 20.965], [6.24, 7.852, 16.343], [9.268, 9.716, 22.919], [2.899, 0.297, 14.63], [4.887, 8.092, 18.075], [1.53, 4.227, 18.482], [9.269, 2.024, 22.972], [9.407, 0.532, 19.283], [4.021, 8.421, 22.549], [7.519, 1.699, 21.158], [0.693, 10.189, 18.079], [5.769, 5.835, 21.45], [4.47, 4.553, 17.33], [4.742, 3.092, 14.972], [5.77, 5.69, 19.375], [5.131, 9.634, 16.002], [2.27, 7.275, 22.974], [9.265, 5.991, 19.335], [5.769, 0.586, 21.448], [9.27, 7.275, 22.973], [5.796, 0.494, 19.3], [2.573, 9.77, 17.576], [4.018, 4.421, 20.967], [0.811, 6.156, 18.046], [7.519, 9.672, 20.962], [9.409, 3.41, 16.468], [4.018, 9.671, 20.965], [7.578, 9.813, 17.629], [2.267, 9.716, 22.922], [2.269, 0.586, 21.449], [0.52, 6.95, 21.159], [9.27, 0.587, 21.447], [5.77, 2.026, 22.973], [5.769, 4.467, 22.924], [7.787, 8.417, 15.282], [6.43, 3.042, 18.65], [7.52, 3.171, 22.549], [4.02, 1.699, 21.159], [1.855, 1.134, 19.252], [4.02, 6.948, 21.162], [7.518, 4.422, 20.965], [2.267, 4.466, 22.925], [5.843, 3.211, 16.691], [9.27, 5.836, 21.449], [7.592, 1.305, 18.618], [9.019, 3.254, 18.686], [10.248, 10.186, 16.286], [4.671, 0.963, 14.811], [4.5, 10.12, 17.908], [9.269, 4.465, 22.922], [2.506, 6.46, 16.882], [8.35, 10.266, 15.704], [5.77, 9.717, 22.921], [0.532, 2.744, 19.127], [7.577, 4.948, 18.687], [4.02, 3.171, 22.549], [1.071, 1.335, 15.249], [2.932, 8.59, 15.622], [8.458, 8.25, 19.015], [2.355, 6.4, 19.427], [6.845, 0.774, 14.345], [3.544, 5.098, 15.352], [1.724, 4.939, 14.268], [9.738, 7.862, 13.402], [0.284, 2.071, 17.229], [1.975, 10.079, 12.727], [10.188, 5.183, 16.726], [3.974, 2.921, 19.169], [1.378, 5.384, 9.303], [7.52, 4.375, 16.647]]}, "structure_after_r2SCAN": {"cell_angstrom": [10.5, 10.5, 28.0], "elements": "O O O O O Si O Si O O O O Si O Si O Si O Si O O O O Si O Si Si Si O Si O O O Si O Si Si O Si Si O O Si O O Si O Si O O O O O O O Si Si O O O O Si O O O O O O Si O O Si O O O O Hf O Hf Hf Hf Hf O O O O O O O Hf O O O O O O Hf O Hf Hf O O O O O O Hf O O O O Hf O Hf O O O Hf O Hf O O O O Hf O O O O O Hf Hf Hf O O Hf Hf O O Hf O Hf Hf Hf Na Na Dy O O Dy O Na O Na O Na Na O", "tags": "11101000101010011001111111101001000111111101001000110011101000000100001011211122222121222121112122121111212211212121222222112212221211111211211211111111111111", "positions_angstrom": [[4.428, 1.854, 9.996], [3.79, 8.863, 11.822], [5.782, 5.057, 10.649], [7.817, 4.798, 7.792], [8.657, 3.352, 11.276], [1.522, 1.25, 6.041], [5.402, 3.393, 7.535], [4.64, 0.647, 6.172], [6.49, 9.412, 12.485], [2.52, 8.545, 5.221], [3.625, 4.639, 9.497], [1.077, 5.396, 6.522], [4.483, 0.43, 9.242], [9.558, 6.74, 7.753], [8.636, 4.002, 6.636], [9.222, 1.467, 9.282], [2.706, 7.68, 11.388], [3.071, 0.876, 5.927], [10.462, 2.067, 8.394], [1.368, 7.912, 12.156], [2.508, 7.719, 9.706], [7.466, 6.738, 9.353], [4.88, 1.144, 12.545], [9.038, 4.911, 11.512], [10.404, 1.412, 11.563], [0.665, 4.319, 13.418], [5.361, 9.063, 11.414], [1.106, 8.886, 5.938], [7.833, 5.957, 11.805], [4.436, 5.568, 5.54], [0.708, 10.421, 5.478], [0.887, 2.803, 9.565], [4.964, 9.688, 5.538], [10.241, 6.297, 6.334], [1.336, 2.779, 5.435], [7.595, 0.054, 12.882], [4.216, 4.921, 10.992], [7.76, 0.917, 11.484], [4.026, 2.025, 11.582], [8.954, 1.78, 10.9], [3.397, 6.176, 11.571], [9.569, 5.306, 9.96], [2.011, 4.146, 6.068], [10.446, 3.181, 14.323], [1.316, 8.785, 7.565], [4.153, 4.334, 8.02], [2.445, 1.533, 11.532], [5.995, 3.208, 6.01], [0.04, 7.7, 5.556], [4.352, 5.691, 7.16], [9.976, 5.292, 12.763], [9.049, 10.088, 13.382], [7.597, 3.036, 5.905], [9.241, 5.176, 5.666], [3.008, 10.23, 9.097], [1.135, 2.369, 11.134], [6.707, 6.371, 10.729], [9.753, 3.099, 7.377], [5.734, 7.552, 11.025], [5.626, 4.54, 5.146], [3.855, 8.33, 7.46], [4.02, 8.399, 5.83], [4.667, 7.1, 5.094], [5.421, 1.825, 5.406], [1.115, 1.322, 7.586], [5.452, 9.935, 10.051], [2.792, 3.655, 7.421], [5.012, 0.698, 7.756], [2.661, 8.774, 8.482], [3.067, 4.83, 5.026], [4.014, 3.624, 11.904], [8.626, 5.834, 8.721], [1.15, 3.761, 11.906], [5.009, 1.404, 16.752], [2.514, 2.024, 22.722], [5.274, 6.62, 15.063], [4.256, 6.275, 18.23], [7.593, 6.875, 17.495], [7.764, 8.422, 22.295], [2.512, 5.835, 21.2], [0.764, 8.423, 22.298], [0.764, 3.171, 22.297], [7.764, 6.949, 20.907], [0.286, 8.246, 18.046], [0.763, 9.673, 20.713], [8.116, 1.735, 16.412], [0.764, 1.7, 20.908], [6.015, 7.277, 22.721], [0.764, 4.423, 20.715], [6.433, 7.803, 16.082], [9.512, 9.716, 22.669], [3.062, 0.264, 14.445], [5.106, 8.046, 17.818], [1.75, 4.234, 18.23], [9.513, 2.024, 22.721], [9.661, 0.562, 19.039], [4.264, 8.422, 22.298], [7.763, 1.699, 20.907], [0.918, 10.202, 17.869], [6.013, 5.835, 21.199], [4.7, 4.551, 17.094], [4.893, 3.056, 14.778], [6.007, 5.687, 19.132], [5.323, 9.589, 15.792], [2.513, 7.275, 22.724], [9.503, 6.001, 19.073], [6.012, 0.586, 21.197], [9.513, 7.275, 22.723], [6.034, 0.479, 19.061], [2.791, 9.729, 17.388], [4.261, 4.421, 20.716], [1.027, 6.171, 17.809], [7.763, 9.672, 20.712], [9.638, 3.406, 16.274], [4.262, 9.672, 20.714], [7.83, 9.822, 17.428], [2.511, 9.717, 22.672], [2.513, 0.586, 21.198], [0.764, 6.95, 20.908], [9.514, 0.587, 21.196], [6.013, 2.026, 22.722], [6.013, 4.467, 22.674], [8.005, 8.415, 15.09], [6.647, 3.035, 18.405], [7.763, 3.171, 22.298], [4.264, 1.699, 20.908], [2.101, 1.147, 19.008], [4.263, 6.948, 20.911], [7.761, 4.422, 20.714], [2.51, 4.466, 22.674], [6.058, 3.194, 16.463], [9.514, 5.836, 21.199], [7.823, 1.304, 18.41], [9.251, 3.271, 18.439], [10.496, 10.194, 16.035], [4.831, 0.913, 14.666], [4.715, 10.073, 17.724], [9.513, 4.465, 22.671], [2.748, 6.454, 16.652], [8.585, 10.278, 15.54], [6.014, 9.717, 22.671], [0.765, 2.761, 18.916], [7.802, 4.953, 18.442], [4.264, 3.171, 22.299], [1.342, 1.402, 15.108], [3.1, 8.555, 15.437], [8.672, 8.228, 18.798], [2.562, 6.406, 19.185], [6.994, 0.753, 14.214], [3.76, 5.096, 15.138], [1.889, 5.053, 14.058], [9.702, 7.755, 13.484], [0.517, 2.075, 17.019], [1.716, 10.1, 12.729], [10.414, 5.186, 16.469], [4.202, 2.89, 18.917], [1.379, 5.306, 9.771], [7.739, 4.353, 16.4]]}, "notes_on_the_results": {"known_limit": "Where our DFT code holds a lanthanide's 4f shell in the core, it uses pslibrary's PAW files with an added f projector. That projector was set by agreement with VASP, so a repeat in VASP isn't wholly independent. "}, "run_times": ["melt and quench of 2 cells with the learned potential PET-MAD, 64 runs (158 atoms): 2,603 to 5,170 s each on 4 vCPUs (AMD EPYC, Intel Xeon).", "r²SCAN relaxation in our DFT code, 127 runs (158 atoms): 119 to 779 s each on 16 vCPUs (AMD EPYC, Intel Xeon).", "HSE06 single point in our DFT code, 4 runs (158 atoms): 431 to 1,361 s each on 16 vCPUs (AMD EPYC, Intel Xeon)."]}